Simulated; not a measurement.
{"formula": "Cu(C10H10N2)(C2O4)2", "space_group": "P-1", "property": "a calculation that gave no result", "of": {"calculation": "magnetocrystalline anisotropy", "settings": {"functional": "r2SCAN", "self-consistent": false}}, "method": {"name": "magnetocrystalline anisotropy, for the crystal as relaxed in r²SCAN+rVV10", "program": "dft"}, "notes": ["The remaining notes are on the crystal's structure and ground state.", "r²SCAN binds monovalent Cu in oxides too weakly against divalent Cu and the metal, by about 0.1 eV for each Cu atom in our test against measurement. So it makes Cu₂O unstable against CuO and Cu, though the real one is stable.", "Without a U, the gap in r²SCAN+rVV10 of a compound with moments on an open d shell can be several times too narrow.", "r²SCAN+rVV10 can choose the wrong magnetic order, or give one to a crystal that really has none."], "caution": "The crystal's structure or ground state is in some doubt; see the notes after the results.", "structure": {"cell": {"a": 3.586, "b": 9.893, "c": 10.113, "alpha": 114.38, "beta": 99.92, "gamma": 95.54}, "sites": [["N", "2i", 0.0404, 0.365, 0.6662], ["H", "2i", 0.0022, 0.6208, 0.1275], ["H", "2i", 0.0828, 0.3429, 0.4574], ["H", "2i", 0.2092, 0.4728, 0.713], ["H", "2i", 0.3009, 0.9167, 0.6713], ["H", "2i", 0.3852, 0.878, 0.2341], ["Cu", "1a", 0, 0, 0], ["C", "2i", 0.0358, 0.7128, 0.4826], ["C", "2i", 0.0791, 0.6925, 0.2463], ["C", "2i", 0.2489, 0.8575, 0.5511], ["C", "2i", 0.2921, 0.837, 0.3093], ["C", "2i", 0.3414, 0.2803, 0.2024], ["C", "2i", 0.3843, 0.9225, 0.4647], ["C", "2i", 0.4661, 0.2575, 0.0567], ["O", "2i", 0.1182, 0.167, 0.1952], ["O", "2i", 0.3255, 0.6388, 0.9471], ["O", "2i", 0.3416, 0.1243, 0.9485], ["O", "2i", 0.461, 0.4013, 0.3151]], "relaxed_in": "r²SCAN+rVV10", "starting_structure": "a measured one from the Crystallography Open Database"}, "ground_state": {"method": "r²SCAN+rVV10", "program": "dft", "energy_above_hull_meV_per_atom": 193, "magnetic_order": "ferromagnetic", "kind_of_order_is_decided_in_this_method": false}, "notes_on_the_results": {"notes": ["The anisotropy is not settled, since second variation couldn't be solved, and self-consistent runs alone aren't made for an order of so low a symmetry. The finest k-mesh has 48 points, with a smearing of 0.05 eV.", "The remaining notes are on the crystal's structure and ground state.", "The magnetic order is undecided, since the lowest states are too close to rank with confidence."]}, "run_times": {"this_calculation": ["r²SCAN single point with force-theorem magnetic anisotropy, stopped by an error (35 atoms, 48 k-points, spin-polarised): 55 s on 16 vCPUs (AMD EPYC).", "r²SCAN single point (35 atoms, 48 k-points, spin-polarised): 32 s on 16 vCPUs (AMD EPYC).", "pymatgen, Ewald sums of magnetic dipoles: 1 s on 4 vCPUs (AMD EPYC).", "Together these used 23 vCPU-minutes."]}}